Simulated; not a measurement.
{"formula": "LiSmSn", "space_group": "P6_3mc", "property": "electric field gradients and quadrupole couplings", "method": {"name": "r²SCAN", "program": "our DFT code", "known_error": "In our tests on 74 crystals, 83 quadrupole couplings of various elements lay typically 10% from the measured ones, and within 25% four times in five, though small ones can be far off."}, "notes": ["The gradients are for atoms at rest. Vzz is the tensor's principal value of largest size. A coupling is the size of eQVzz/h, for the isotope's tabulated quadrupole moment Q (Stone, IAEA, INDC(NDS)-0833, 2021). A site's number counts its element's sites in the structure's order.", "Spin–orbit coupling is left out, which can move the gradients at and beside Sn. In our tests it moved some heavy elements' by next to nothing, and Bi's in Bi₂Se₃ by over half.", "In our tests on five metals of lanthanides with 4f in the core, each relaxed in both codes, our DFT code's and VASP's gradients at atoms other than the lanthanide and Pt differed by up to a quarter, and small ones and their asymmetries by more.", "Any hyperfine field from the 4f moments of Sm is left out.", "The remaining notes are on the crystal's structure and ground state.", "Sm is calculated as trivalent, with its 4f electrons held in the core, so their moment and levels are left out. Its PAW file is pslibrary's, regenerated with an added f projector that was set by agreement with VASP.", "The ground state's values with spin–orbit coupling are our DFT code's without it, plus the changes that VASP finds in r²SCAN, since our DFT code can't add it with our PAW files that hold 4f electrons in the core."], "caution": "Some of these results are doubtful; see the notes after them.", "structure": {"cell": {"a": 9.435, "c": 7.582}, "sites": [["Li", "2b", "1/3", "2/3", 0], ["Li", "6c", 0.1668, 0.8332, 0.3858], ["Sm", "2a", 0, 0, 0.1746], ["Sm", "6c", 0.4889, 0.5111, 0.6801], ["Sn", "2b", "1/3", "2/3", 0.4134], ["Sn", "6c", 0.1667, 0.8333, 0.9445]], "relaxed_in": "r²SCAN", "starting_structure": "a calculated one from the Materials Project"}, "values": {"sites": {"Li1": {"Vzz_1e21_V_per_m2": 0.08, "asymmetry": 0.0, "Vzz_axis": "along c", "isotope": "7Li", "quadrupole_coupling_size_MHz": 0.08, "highest_NQR_line_MHz": 0.04}, "Li2": {"Vzz_1e21_V_per_m2": 0.12, "asymmetry": 0.02, "Vzz_axis": "along c", "isotope": "7Li", "quadrupole_coupling_size_MHz": 0.117, "highest_NQR_line_MHz": 0.058}, "Sm1": {"Vzz_1e21_V_per_m2": null}, "Sm2": {"Vzz_1e21_V_per_m2": null}, "Sn1": {"Vzz_1e21_V_per_m2": 3.67, "asymmetry": 0.0}, "Sn2": {"Vzz_1e21_V_per_m2": 5.8, "asymmetry": 0.15}}}, "ground_state": {"method": "r²SCAN", "program": "our DFT code", "energy_above_hull_meV_per_atom": 0, "magnetic_order_without_4f_moments": "none"}, "notes_on_the_results": {"notes": ["In 10²¹ V/m², Vzz comes out as −7.18 (asymmetry 0.00) at Sm1 and −7.25 (asymmetry 0.01) at Sm2. That isn't given as a value, since the 4f electrons are frozen as a round shell, which leaves out their own gradient.", "At Sn1 and Sn2, a coarser mesh of k-points may change the gradient by up to a quarter, or by 0.04 × 10²¹ V/m² where it is small.", "The remaining notes are on the crystal's structure and ground state.", "Learned potentials relaxed some other structures of this formula and put them higher, and DFT didn't calculate them, so one may still be lower."]}, "run_times": {"this_property": ["Our DFT code, r²SCAN single point with electric field gradients, 2 runs (24 atoms): 24 s (189 k-points) and 39 s (441 k-points) on 16 vCPUs (AMD EPYC)."]}}